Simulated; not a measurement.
{"formula": "Ra3EuNb2O9", "space_group": "P-3m1", "property": "magnetic ordering temperature, exchange couplings and magnons", "method": {"name": "r²SCAN+U (U = 5.4 eV on Eu) linear response, with a classical Monte Carlo", "program": "The DFT code and UppASD 6.0.2"}, "notes": ["The spins are turned slightly, with all the electrons free to relax, and the energy is mapped on E = −Σ J e·e over pairs of unit vectors, so a positive J favours parallel spins.", "The magnons are from linear spin-wave theory without anisotropy.", "The Curie–Weiss temperature is much rougher than an ordering temperature, and can have the wrong sign where couplings compete.", "A coupling's neighbours are the number of such pairs that an atom of its first site has, on average.", "The values leave out spin–orbit coupling.", "The remaining notes are on the crystal's structure and ground state.", "Nearly all the compounds of Ra from which the hull is built are copies of like elements' compounds, so a missing competing phase is likelier than usual.", "r²SCAN can make the volume of a compound of divalent Eu 5% too small.", "r²SCAN can choose the wrong magnetic order in a metal."], "caution": "Some of these results are doubtful; see the notes after them.", "values": {"curie_temperature_K": 1.1, "mean_field_temperature_K": 1.3, "curie_weiss_temperature_K": 1.3, "model_keeps_the_order": true, "magnon_bandwidth_meV": 0.14, "spin_wave_stiffness_meV_Å2": 0.89, "exchange_stiffness_pJ_per_m": 0.01, "mean_spins_with_what_they_induce_μB": {"Eu": 7.0}, "chief_couplings": [{"pair": "Eu–Eu", "distance_Å": 6.04, "neighbours": 6, "J_meV": 0.04}]}, "structure": {"cell": {"a": 6.037, "c": 7.476}, "sites": [["Ra", "1a", 0, 0, 0], ["Ra", "2d", "1/3", "2/3", 0.3238], ["Eu", "1b", 0, 0, 0.5], ["Nb", "2d", "1/3", "2/3", 0.8351], ["O", "3e", 0.5, 0, 0], ["O", "6i", 0.1798, 0.8202, 0.6916]], "relaxed_in": "r²SCAN", "starting_structure": "a guess, made by putting other elements into another crystal's structure, with its cell estimated from like compounds, by learned potentials and a fit to DFT's volumes"}, "ground_state": {"method": "r²SCAN", "program": "dft", "energy_above_hull_meV_per_atom": 0, "magnetic_order": "ferromagnetic"}, "notes_on_the_results": {"notes": ["Europium's couplings are weak, so they can be sensitive to the PAW data, to the U, and to the orbitals on which that acts, which here are orthogonalised pseudo-atomic ones.", "In this calculation it is an insulator, with a gap of 0.77 eV. That is judged on a k-mesh, between whose points so narrow a gap may close.", "All of one atom's couplings add up to: Eu +0.34 meV. The model fades them out between 7 and 14 Å, and each sum is of the faded ones, though the chief couplings are given whole. Couplings that aren't listed change these sums markedly.", "In the model this order is stable against every small turn, so no spiral, canting or other order lies lower.", "The response is on a k-mesh of 144 points, with a smearing of 0.05 eV.", "The remaining notes are on the crystal's structure and ground state.", "r²SCAN puts europium's filled 4f states too high, which often closes a gap, and then makes its magnetic order unreliable. In that functional the crystal's electrons nearly fill whole bands, so the real one may well be a semiconductor."]}, "run_times": {"this_property": ["r²SCAN+U single point (15 atoms, 100 k-points, spin-polarised, light settings): 81 s on 4 vCPUs (Intel Xeon).", "r²SCAN+U single point with exchange couplings (15 atoms, 144 k-points, spin-polarised): 5.4 min on 4 vCPUs (Intel Xeon).", "UppASD, classical Heisenberg Monte Carlo temperature scan with the model's ground state and spin waves (1 spin and 22 couplings per cell, supercells of some thousands of spins): 1.8 min on 2 vCPUs (Intel Xeon).", "Together these used 31 vCPU-minutes."]}}